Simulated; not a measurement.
{"formula": "Zr2NiPtCu2In2", "space_group": "P-4m2", "property": "Bader charges", "method": {"name": "r²SCAN, with Bader's analysis of the density", "program": "our DFT code", "known_error": "In our tests on over 100 crystals, our DFT code's and VASP's mean charges of an element differed by 0.01 e in the median, and by about 0.3 e at most, in perchlorates, where our DFT code's match a calculation with all the electrons."}, "notes": ["Sites are numbered by element in the order of the structure's list, and are given only where an element's atoms differ by 0.05 e or more.", "A Bader charge is not an oxidation state: in a salt it's usually smaller, and in an alloy it also counts how the atoms share the space.", "Our own script averages the atoms' charges, and gives any maximum of the density on a bond between two like atoms of a non-metal or metalloid to those atoms.", "Electrons between the atoms, as in an electride, count as an atom's unless the density has a maximum there.", "The values leave out spin–orbit coupling."], "structure": {"cell": {"a": 4.514, "c": 6.491}, "sites": [["Zr", "2g", 0, 0.5, 0.2436], ["Ni", "1a", 0, 0, 0], ["Pt", "1c", 0.5, 0.5, 0.5], ["Cu", "1b", 0.5, 0.5, 0], ["Cu", "1d", 0, 0, 0.5], ["In", "2g", 0, 0.5, 0.7612]], "relaxed_in": "r²SCAN", "starting_structure": "a calculated one from the Open Quantum Materials Database"}, "values": {"mean_charges_e": {"Zr": 1.57, "Ni": -0.9, "Pt": -1.6, "Cu": -0.46, "In": 0.14}, "charges_of_unlike_sites_e": {"Cu1": -0.51, "Cu2": -0.4}, "mean_basin_volumes_Å3": {"Zr": 13.8, "Ni": 16.3, "Pt": 22.9, "Cu": 14.9, "In": 17.8}}, "ground_state": {"method": "r²SCAN", "program": "our DFT code", "energy_above_hull_meV_per_atom": 22, "magnetic_order": "none"}, "run_times": {"this_property": ["Our DFT code, r²SCAN single point with Bader charges (8 atoms, 640 k-points): 49 s on 4 vCPUs (AMD EPYC)."]}}